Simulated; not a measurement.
{"formula": "Y2Pt4Zn3Al", "space_group": "P-4m2", "property": "relaxed structure and formation energy", "method": {"name": "r²SCAN", "program": "our DFT code", "known_error": "On alloys and other crystals with few anions or none in our tests, it missed measured formation enthalpies by 0.05 eV per atom and volumes by 1.5% on average. Its competing phases and elements may have used any of our builds. Put on one zero, their energies agreed within 0.13 meV per atom in nine of ten, but about one magnetic run in fifty ended in another state."}, "notes": ["A learned potential took the relaxation's first steps, and DFT finished it. No distortion of lower symmetry was looked for, except any that an order of spins or orbitals brings, so the crystal may be unstable against one.", "The values with spin–orbit coupling rest on a further run, with no atom moved. All the others leave it out. In our tests on six compounds, our DFT code and VASP differed by 0.01 eV per atom on average in the coupling's effect on the formation energy.", "The hull is built from a list of measured and predicted phases of these elements, in the same method. Most of those were relaxed by a learned potential and then loosely by DFT, which in a few left the potential's cell as it was.", "In our tests the cohesive energies of 22 transition metals missed by 0.4 eV per atom on average, and a compound carries its elements' errors in proportion.", "The states at the Fermi level are averaged over about 0.1 eV.", "A label such as Pt1 counts that element's sites, in the structure's order.", "The formation energy is relative to hcp Y (ferromagnetic in r²SCAN, unlike the real metal; the moments lower that metal by about 40 meV per Y atom), fcc Pt, hcp Zn and fcc Al.", "Our list of phases has no other structure of this formula, so none was compared."], "values": {"formation_energy_eV_per_atom": -0.929, "energy_above_hull_meV_per_atom": 72, "cohesive_energy_eV_per_atom": 4.83, "band_gap_eV": 0.0, "states_at_fermi_level_per_eV_per_atom": 0.46, "unenhanced_sommerfeld_coefficient_mJ_per_K2_per_mol_of_atoms": 1.07, "density_g_per_cm3": 10.86, "volume_Å3_per_atom": 18.06, "magnetic_order": "none", "formation_energy_with_spin_orbit_eV_per_atom": -0.91, "band_gap_with_spin_orbit_eV": 0.0, "states_at_fermi_level_with_spin_orbit_per_eV_per_atom": 0.46, "dimensions_of_bonding": 3, "is_polar": false, "nearest_neighbours_Å": {"Pt–Zn": 2.46, "Pt–Al": 2.53, "Y–Zn": 3.1}, "neighbours": {"Y": "6 Zn (4 at 3.10 and 2 at 3.49 Å), 8 Pt (4 at 3.18 and 4 at 3.30 Å) and 2 Al at 3.49 Å", "Pt1 and Pt2": "4 Zn at 2.51 Å, 4 Pt at 2.89 Å and 4 Y at 3.30 Å [distorted cuboctahedron]", "Pt3": "3 Zn (1 at 2.46 and 2 at 2.53 Å), 2 Al at 2.53 Å and 4 Y at 3.18 Å", "Zn1": "4 Pt at 2.53 Å, 4 Al at 2.89 Å and 4 Y at 3.49 Å [distorted cuboctahedron]", "Zn2": "5 Pt (1 at 2.46 and 4 at 2.51 Å) and 4 Y at 3.10 Å", "Al": "4 Pt at 2.53 Å, 4 Zn at 2.89 Å and 4 Y at 3.49 Å [distorted cuboctahedron]"}, "lowest_mixture_of_other_formulas": [{"formula": "YPt2Zn3", "space_group": "P6/mmm", "share_of_atoms": 0.4, "formation_energy_eV_per_atom": -0.805, "structure_is_from": "OQMD"}, {"formula": "YPt3Al2", "space_group": "P6_3/mmc", "share_of_atoms": 0.3, "formation_energy_eV_per_atom": -1.257, "structure_is_from": "OQMD"}, {"formula": "YPtZn", "space_group": "Pnma", "share_of_atoms": 0.15, "formation_energy_eV_per_atom": -1.04, "structure_is_by_analogy": true}, {"formula": "Y2Pt4Zn3", "space_group": "Cmce", "share_of_atoms": 0.15, "formation_energy_eV_per_atom": -0.977, "structure_is_from": "OQMD"}], "energy_above_that_mixture_meV_per_atom": 72}, "structure": {"cell": {"a": 4.082, "c": 10.834}, "sites": [["Y", "2g", 0, 0.5, 0.2389], ["Pt", "1a", 0, 0, 0], ["Pt", "1b", 0.5, 0.5, 0], ["Pt", "2g", 0, 0.5, 0.6383], ["Zn", "1c", 0.5, 0.5, 0.5], ["Zn", "2g", 0, 0.5, 0.8651], ["Al", "1d", 0, 0, 0.5]], "relaxed_in": "r²SCAN", "before_relaxation": {"source": "a calculated one from the Alexandria database", "space_group": "P-4m2", "cell": {"a": 4.167, "c": 10.69}, "sites": [["Y", "2g", 0, 0.5, 0.2393], ["Pt", "1a", 0, 0, 0], ["Pt", "1b", 0.5, 0.5, 0], ["Pt", "2g", 0, 0.5, 0.6353], ["Zn", "1c", 0.5, 0.5, 0.5], ["Zn", "2g", 0, 0.5, 0.8651], ["Al", "1d", 0, 0, 0.5]]}}, "notes_on_the_results": {"notes": ["No lower state came from starting with parallel or opposed spins."]}, "run_times": {"relaxation_and_ground_state": ["The learned potential PET-MAD, first guess at the structure, which DFT may not use (10 atoms): 13 s on 4 vCPUs (AMD EPYC).", "Our DFT code, r²SCAN single point, 8 runs (10 atoms): from 13 s (196 k-points, light settings) to 39 s (196 k-points, spin-polarised, light settings) on 4 vCPUs (Intel Xeon), summing to 3.1 min.", "Our DFT code, r²SCAN single point, 4 runs (20 atoms, spin-polarised, light settings): from 12 s (98 k-points) to 45 s (108 k-points) on 16 vCPUs, summing to 1.9 min.", "Our DFT code, r²SCAN relaxation (10 atoms, 200 k-points, 4 steps): 23 s on 4 vCPUs (Intel Xeon).", "Our DFT code, r²SCAN relaxation (10 atoms, 486 k-points, 4 steps): 10 s on 16 vCPUs (AMD EPYC).", "Our DFT code, r²SCAN single point with band energies (10 atoms, 256 k-points, bands at 126 k-points): 16 s on 16 vCPUs (Intel Xeon).", "Our DFT code, r²SCAN single point with density of states (10 atoms, 147 k-points, 1,176-point k-mesh for the density of states): 35 s on 4 vCPUs (Intel Xeon).", "Our DFT code, r²SCAN+SOC single point with density of states (10 atoms, 147 k-points, 1,176-point k-mesh for the density of states): 44 s on 16 vCPUs (Intel Xeon).", "Together these used 66 vCPU-minutes."]}}